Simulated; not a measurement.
{"formula": "CsZnTiOF5", "space_group": "Imma", "property": "relaxed structure and formation energy", "method": {"name": "r²SCAN", "program": "dft", "known_error": "On oxides and halides in our tests, it missed measured formation enthalpies by 0.07 eV per atom and volumes by 1% on average. Its competing phases and elements may have used any of our builds. Put on one zero, their energies agreed within 0.13 meV per atom in nine of ten, but about one magnetic run in fifty ended in another state."}, "notes": ["A learned potential took the relaxation's first steps, and DFT finished it. No distortion of lower symmetry was looked for, except any that an order of spins or orbitals brings, so the crystal may be unstable against one.", "The hull is built from a list of measured and predicted phases of these elements, in the same method. Most of those were relaxed by a learned potential and then loosely by DFT, which in a few left the potential's cell as it was.", "In our tests the cohesive energies of 22 transition metals missed by 0.4 eV per atom on average, and a compound carries its elements' errors in proportion.", "A label such as F1 counts that element's sites, in the structure's order.", "Our list of phases has no other structure of this formula, so none was compared.", "The relaxed crystal is itself among the listed phases, one from the Materials Project.", "In a wide-gap oxide of Ti, V, Nb, Ta, Mo or W, the gap in r²SCAN is typically 0 to 15% below the measured edge of absorption, by our tests."], "structure": {"cell": {"a": 7.232, "b": 7.329, "c": 10.487}, "sites": [["Cs", "4e", 0, 0.25, 0.6168], ["Zn", "4a", 0, 0, 0], ["Ti", "4c", 0.25, 0.25, 0.25], ["O", "4e", 0, 0.25, 0.29], ["F", "4e", 0, 0.25, 0.929], ["F", "16j", 0.2099, 0.0625, 0.1234]], "relaxed_in": "r²SCAN", "before_relaxation": {"source": "a calculated one from the Materials Project", "space_group": "Imma", "cell": {"a": 7.301, "b": 7.454, "c": 10.758}, "sites": [["Cs", "4e", 0, 0.25, 0.6238], ["Zn", "4a", 0, 0, 0], ["Ti", "4c", 0.25, 0.25, 0.25], ["O", "4e", 0, 0.25, 0.2898], ["F", "4e", 0, 0.25, 0.9292], ["F", "16j", 0.2088, 0.062, 0.1252]]}}, "values": {"formation_energy_eV_per_atom": -3.174, "energy_above_hull_meV_per_atom": 22, "cohesive_energy_eV_per_atom": 4.74, "band_gap_eV": 3.65, "gap_is_direct": true, "least_direct_gap_eV": 3.65, "density_g_per_cm3": 4.27, "volume_Å3_per_atom": 15.44, "magnetic_order": "none", "dimensions_of_bonding": 3, "is_polar": false, "nearest_neighbours_Å": {"Ti–O": 1.86, "Ti–F": 1.93, "Zn–F": 1.98, "Cs–F": 3.11}, "neighbours": {"Cs": "11 F at 3.11 to 3.65 Å and 1 O at 3.43 Å [2 more O at 3.79 Å]", "Zn": "6 F (2 at 1.98 and 4 at 2.05 Å) [ZnF₆ octahedron, angles 84 to 96°]", "Ti": "2 O at 1.86 Å and 4 F at 1.93 Å [TiO₂F₄ octahedron]", "O": "2 Ti at 1.86 Å (154° apart) and 1 Cs at 3.43 Å", "F1": "2 Zn at 1.98 Å (136° apart) and 3 Cs (1 at 3.27 and 2 at 3.65 Å)", "F2": "1 Ti at 1.93 Å, 1 Zn at 2.05 Å (Ti–F–Zn 135°) and 2 Cs at 3.11 and 3.55 Å"}, "shortest_distances_of_other_pairs_Å": {"Ti–Ti": 3.62, "Zn–Zn": 3.66, "Zn–Ti": 3.67}, "lowest_mixture_of_other_formulas": [{"formula": "ZnF2", "space_group": "P4_2/mnm", "share_of_atoms": 0.333, "formation_energy_eV_per_atom": -2.591, "structure_is_from": "the Materials Project"}, {"formula": "Cs2TiF6", "space_group": "P-3m1", "share_of_atoms": 0.333, "formation_energy_eV_per_atom": -3.55}, {"formula": "CsTi2O3F3", "space_group": "I4_1", "share_of_atoms": 0.333, "formation_energy_eV_per_atom": -3.447, "structure_is_from": "our own calculations"}], "energy_above_that_mixture_meV_per_atom": 22}, "notes_on_the_results": {"notes": ["Through its 6 F, Zn shares corners with 2 Zn (Zn–F–Zn 136°) and 4 Ti. Through its 2 O and 4 F, Ti shares corners with 4 Zn and 2 Ti (Ti–O–Ti 154°). That count leaves out Cs.", "The formation energy is relative to bcc Cs, hcp Zn, ω-Ti (lower in r²SCAN than its usual form), O₂ molecules and F₂ molecules.", "No moments survive from a start with parallel spins.", "The band gap is direct, at the zone-boundary point k = (0, 0, 1). Here k is in the reciprocal axes of the conventional cell."]}, "run_times": {"relaxation_and_ground_state": ["The learned potential PET-MAD, first guess at the structure, which DFT may not use (18 atoms): 12 s on 4 vCPUs (Intel Xeon).", "r²SCAN single point, 2 runs (18 atoms): 17 s (5×5×5 k-mesh) and 34 s (48 k-points, spin-polarised) on 4 vCPUs (Intel Xeon).", "r²SCAN relaxation (18 atoms, 48 k-points, 5 steps): 23 s on 4 vCPUs (Intel Xeon 6975P-C).", "r²SCAN single point with band energies, 3 runs (18 atoms, 48 k-points): from 12 s (bands at 21 k-points) to 18 s (bands at 64 k-points) on 4 vCPUs, summing to 42 s.", "Together these used 8.5 vCPU-minutes."]}}